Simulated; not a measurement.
{"formula": "Cu3(C7H9P2O7N)2(C2O4)", "space_group": "P-1", "property": "a calculation that gave no result", "of": {"calculation": "magnetocrystalline anisotropy", "settings": {"functional": "r2SCAN", "self-consistent": false}}, "method": {"name": "magnetocrystalline anisotropy, for the crystal as relaxed in r²SCAN+rVV10", "program": "dft"}, "notes": ["The remaining notes are on the crystal's structure and ground state.", "r²SCAN binds monovalent Cu in oxides too weakly against divalent Cu and the metal, by about 0.1 eV for each Cu atom in our test against measurement. So it makes Cu₂O unstable against CuO and Cu, though the real one is stable.", "Without a U, the gap in r²SCAN+rVV10 of a compound with moments on an open d shell can be several times too narrow.", "r²SCAN+rVV10 can choose the wrong magnetic order, or give one to a crystal that really has none."], "structure": {"cell": {"a": 8.286, "b": 8.754, "c": 9.615, "alpha": 109.36, "beta": 100.13, "gamma": 108.46}, "sites": [["N", "2i", 0.2433, 0.5332, 0.1084], ["H", "2i", 0.1286, 0.5056, 0.6126], ["H", "2i", 0.1528, 0.8949, 0.4765], ["H", "2i", 0.157, 0.4098, 0.0922], ["H", "2i", 0.2098, 0.6483, 0.3216], ["H", "2i", 0.2823, 0.43, 0.8956], ["H", "2i", 0.3506, 0.9708, 0.922], ["H", "2i", 0.4236, 0.8638, 0.7698], ["H", "2i", 0.4246, 0.9504, 0.3728], ["H", "2i", 0.4918, 0.2824, 0.0644], ["Cu", "1a", 0, 0, 0], ["Cu", "2i", 0.2739, 0.2444, 0.5227], ["C", "2i", 0.1905, 0.9022, 0.6897], ["C", "2i", 0.279, 0.673, 0.2406], ["C", "2i", 0.3214, 0.5483, 0], ["C", "2i", 0.3735, 0.9663, 0.8126], ["C", "2i", 0.4002, 0.8379, 0.2682], ["C", "2i", 0.4459, 0.71, 0.0244], ["C", "2i", 0.4842, 0.4402, 0.4154], ["C", "2i", 0.4897, 0.8584, 0.1605], ["P", "2i", 0.0328, 0.7084, 0.7029], ["P", "2i", 0.0955, 0.071, 0.7282], ["O", "2i", 0.0097, 0.2262, 0.1457], ["O", "2i", 0.0992, 0.0119, 0.3765], ["O", "2i", 0.1131, 0.1374, 0.9009], ["O", "2i", 0.1248, 0.3898, 0.4444], ["O", "2i", 0.1327, 0.5864, 0.7173], ["O", "2i", 0.2098, 0.2228, 0.6979], ["O", "2i", 0.2139, 0.8502, 0.5409], ["O", "2i", 0.3979, 0.2768, 0.3704], ["O", "2i", 0.4527, 0.4846, 0.6654]], "relaxed_in": "r²SCAN+rVV10", "starting_structure": "a measured one from the Crystallography Open Database"}, "ground_state": {"method": "r²SCAN+rVV10", "program": "dft", "energy_above_hull_meV_per_atom": 210, "magnetic_order": "antiferromagnetic"}, "notes_on_the_results": {"notes": ["The anisotropy is not settled, since second variation couldn't be solved, and self-consistent runs alone aren't made for an order of so low a symmetry. The finest k-mesh has 12 points, with a smearing of 0.05 eV.", "The remaining notes are on the crystal's structure and ground state.", "Its volume ends 5% smaller than in the measured structure from which it began. The calculation leaves out thermal and zero-point expansion."]}, "run_times": {"this_calculation": ["r²SCAN single point with force-theorem magnetic anisotropy, stopped by an error (122 atoms, 12 k-points, spin-polarised): 9.4 min on 16 vCPUs (Intel Xeon).", "r²SCAN single point (122 atoms, 12 k-points, spin-polarised): 3.3 min on 16 vCPUs (Intel Xeon).", "pymatgen, Ewald sums of magnetic dipoles: 1 s on 4 vCPUs (AMD EPYC).", "Together these used 3.4 vCPU-hours."]}}